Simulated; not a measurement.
{"formula": "Sc2MgSn2", "space_group": "P4/mbm", "property": "plasma frequency and Fermi velocity", "method": {"name": "r²SCAN", "program": "The DFT code and BoltzTraP2 26.3.1", "known_error": "In our tests on 28 metals, its plasma frequencies missed the measured ones by 13% in the median and were mostly too high, most of all in the magnets Fe and FeSn, at 1.7 and 2.6 times the measured."}, "notes": ["BoltzTraP2 interpolated the bands from 240 irreducible k-points. The sums over the Fermi surface are at 300 K, without spin–orbit coupling. The plasma frequency is Drude's, unscreened. All electrons are taken to have one mean free path λ, which isn't calculated. Correlations that make electrons heavier are left out."], "structure": {"cell": {"a": 7.443, "c": 4.205}, "sites": [["Sc", "4g", 0.1728, 0.6728, 0], ["Mg", "2b", 0, 0, 0.5], ["Sn", "4h", 0.3666, 0.8666, 0.5]], "relaxed_in": "r²SCAN", "starting_structure": "a calculated one from the Alexandria database"}, "values": {"plasma_frequency_eV": 2.72, "rms_fermi_velocity_1e5_m_per_s": 4.35, "resistivity_times_mean_free_path_1e-16_ohm_m2": 29.9, "lowest_plasma_frequency_eV": 2.56, "highest_plasma_frequency_eV": 3.01, "resistivity_times_mean_free_path_along_best_axis_1e-16_ohm_m2": 24.3, "resistivity_times_mean_free_path_along_worst_axis_1e-16_ohm_m2": 33.8}, "ground_state": {"method": "r²SCAN", "program": "dft", "energy_above_hull_meV_per_atom": 49, "magnetic_order": "none"}, "notes_on_the_results": {"notes": ["The plasma frequency is 2.56 eV in the ab plane and 3.01 along c, with a root mean square of 2.72. On their own k-mesh, these sums have 0.35 states per eV and atom at the Fermi level.", "The resistivity times λ is 33.8 × 10⁻¹⁶ Ω m² in the ab plane and 24.3 along c, with a harmonic mean of 29.9."]}, "run_times": {"this_property": ["r²SCAN single point with band energies (10 atoms, 192 k-points, bands at 48 k-points): 18 s on 4 vCPUs (AMD EPYC).", "r²SCAN single point with band energies, 4 runs (10 atoms, 192 k-points): from 10 s (bands at 100 k-points) to 15 s (bands at 320 k-points) on 16 vCPUs (AMD EPYC), summing to 50 s.", "BoltzTraP2, band interpolation and Boltzmann transport, 3 runs (10 atoms, 6 bands): from 3 s (48 irreducible k-points) to 4 s (240 irreducible k-points) on 4 vCPUs (AMD EPYC), summing to 10 s.", "Together these used 15 vCPU-minutes."]}}